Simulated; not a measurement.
{"series": "The resistivity of Ta in place of an atom in conductors for wiring (those whose own defects typically add over 60 µΩ·cm per at.%)", "what_changes": "the conductor, and the site in a compound", "about": "These values are gathered from the members' own records, and the series may have further members that aren't given here. A pair of members is compared in the methods that have both. The methods disagree on it if two put it in opposite orders, each by more than any stated margin, and it's otherwise too close to tell if one is within that margin. Signs are counted likewise. A percentage is null where the mean size is within the margin. Agreement between methods doesn't show that they're right.", "quantities": [{"quantity": "the added resistivity in the dilute limit, in µΩ·cm per at.%, as a mean over directions", "methods_and_checks": ["The cold residual resistivity of a lone relaxed defect, by plane-wave PAW DFT, with no spin–orbit coupling. This method passed its lab check on elemental metals. The main method differed from the measured residual resistivities of 67 solutes and vacancies, in 12 elemental metals, by 30% on average, where our limit for passing is 35%. The 6 vacancies were off by a factor of 1.6 on average (5 too high), and the 12 solutes in cobalt by a factor of 1.6 on average (11 too low). The worst was a magnetic solute, too low by a factor of 4.9 in r²SCAN, but within a quarter in three other functionals. The main method differed from 6 less certain values, among them Ru's only two, by a factor of 2.3 on average. We found no measurement for Rh, Ir or a compound."], "members": [{"member": "CoSi: Ta on the Co site", "r²SCAN": 1440.0, "PBEsol": 2900.0, "RPBE": 2900.0}, {"member": "CoSi: Ta on the Si site", "note": "Its final runs have a smearing of 0.03 eV, in place of our usual 0.1, unless this note says otherwise. Defects add very much in this crystal, as they do in semimetals. The value is only the slope at vanishing concentration, with the pure, cold crystal's Fermi level. A whole at.% would shift and blur the bands, and may add far less, as it may at room temperature. In r²SCAN, PBEsol, RPBE and LAK the program warns that the defect's disturbance fills the supercell.", "r²SCAN": 79.0, "PBEsol": 70.3, "RPBE": 70.5, "LAK": 89.8}, {"member": "MoSi2: Ta on the Mo site", "note": "Defects add very much in this crystal, as they do in semimetals. The value is only the slope at vanishing concentration, with the pure, cold crystal's Fermi level. A whole at.% would shift and blur the bands, and may add far less, as it may at room temperature. The small cell's value is 25% higher, so the large one's may not have converged. In r²SCAN, PBEsol, RPBE and LAK the program warns that the defect's disturbance fills the supercell.", "r²SCAN": 27.3, "PBEsol": 23.4, "RPBE": 25.4, "LAK": 32.4}, {"member": "MoSi2: Ta on the Si site", "note": "Defects add very much in this crystal, as they do in semimetals. The value is only the slope at vanishing concentration, with the pure, cold crystal's Fermi level. A whole at.% would shift and blur the bands, and may add far less, as it may at room temperature. The small cell's value is 22% higher, so the large one's may not have converged. In r²SCAN, PBEsol, RPBE and LAK the program warns that the defect's disturbance fills the supercell.", "r²SCAN": 30.4, "PBEsol": 27.7, "RPBE": 28.0, "LAK": 34.0}], "agreement": {"margin": 0.1, "PBEsol against r²SCAN": {"on_each_member's_sign": {"agree": 4, "disagree": 0}, "on_each_pair's_order": {"agree": 6, "disagree": 0}, "mean_difference": 361.0, "mean_absolute_difference_as_percent_of_the_mean_size": 93.6, "mean_absolute_difference_in_changes_between_members_as_percent_of_their_mean_size": 102.8}, "RPBE against r²SCAN": {"on_each_member's_sign": {"agree": 4, "disagree": 0}, "on_each_pair's_order": {"agree": 6, "disagree": 0}, "mean_difference": 362.0, "mean_absolute_difference_as_percent_of_the_mean_size": 93.4, "mean_absolute_difference_in_changes_between_members_as_percent_of_their_mean_size": 102.8}, "LAK against r²SCAN": {"on_each_member's_sign": {"agree": 3, "disagree": 0}, "on_each_pair's_order": {"agree": 3, "disagree": 0}, "mean_difference": 6.5, "mean_absolute_difference_as_percent_of_the_mean_size": 14.3, "mean_absolute_difference_in_changes_between_members_as_percent_of_their_mean_size": 13.9}}}]}